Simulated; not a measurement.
{"film": "amorphous Ga₂O₃", "defect": "one H in an oxygen vacancy", "series": "Single H atoms in oxygen vacancies in amorphous Ga₂O₃, from site to site", "method": "Plane-wave PAW DFT in our DFT code, at the one k-point (¼, ¼, ¼) and at the film's own fixed lattice. r²SCAN found the structures, with the middle of a smooth cutoff at 330 eV in the searches and then at 540 eV. HSE06, DD-PBE0 and HISS are single points at those structures, at 510 eV. DD-PBE0 has 1/ε∞ = 0.307 of exact exchange, by the film's calculated ε∞, and HISS is a double range-separated hybrid. An even number of electrons was relaxed without spin, and then tested for a lower magnetic state in r²SCAN, but in the hybrids only at saddles with a narrow gap. \"HSE06, relaxed\" is no single point, but has each structure converged again in HSE06. At each charge DFT relaxed starting structures about the site, and for a full shell that stayed there a learned potential proposed more. The lowest form at the site was taken, which needn't be the lowest in the cell. Where hops were searched, it then settled, step by step, into any lower minimum that it reaches with its electrons kept, either over less than 0.2 eV or, if that minimum is no hop away, by a way no higher than its lowest hop. Values are for the settled form unless they say otherwise. Only forms with the H on metal were searched, and a hydroxyl beside trapped electrons may lie lower. Further electrons count as the defect's if a metal within 4.2 Å of the H has a good share of them, so their trap may be a new bond beside it. Some starts at −1 moved metals or an O by 1 to 3 Å to make room for one, and how fast such a form arises is unknown. The learned potential followed up only the first round of those starts, and only where that gave a new or lower form. A formation energy has the Fermi level at the conduction edge, counts O from ½O₂ and H from ½H₂ at rest, and has Kumagai and Oba's correction for a charge's images. A level (q/q′) is the Fermi level at which those charges tie. Levels are counted from the same method's conduction edge in the perfect cell, with its atoms at rest, so a negative one is in the gap and a positive one in the band. That edge is at Γ, from a 2×2×2 mesh. Electrons that spread over more than a quarter of the atoms are the band's, and give no value. Atoms' shares and charges, lengths and harmonic wavenumbers are r²SCAN's. A free energy adds the ideal gas and three modes for each atom that comes or goes, and no other change in the film's vibrations or edges. To see whether the glass itself had relaxed, each full shell's form was undone, with any missing O put back in the best of up to 25 holes. A form one hop away wasn't, and may include such a gain. It's the end of one of the lowest few hops, and others may end lower. In, Ga and Zn count as bonded to O within 2.65, 2.35 and 2.5 Å, and to H within 2.45, 2.2 and 2.25. A bond to O is broken or made if it passes that by 0.15 Å on both sides. Coordinates are in Å from the O, the vacant site, the H or the middle of two H.", "film's_making": "The film is modelled by 8 cubic, periodic and stoichiometric cells of 180 atoms, with no surface and no hydrogen of their own. A learned potential cooled each from a melt, at 10 K/ps from 1,900 to 700 K, at no pressure. r²SCAN relaxed the cells to zero pressure, though a cube keeps a shear stress of about 1 GPa, and aged them: it put a vacancy (neutral, and +2) or a proton at each O, or a hydride beside each metal atom, relaxed, undid that and relaxed again, and kept any form that was over 0.04 eV lower with no O–O or metal–metal bond. A wider search can still find lower ones. A sputtered or ALD film isn't made so, and its structure may differ.", "known_errors": "At 34 sites r²SCAN's search was repeated with twice the effort and another seed. Of their 60 forms, 49 kept their energy within 0.05 eV. Seven came out lower, by up to 0.4 eV (about 30% of r²SCAN's gap), and four higher, by up to 0.75. Forms in five compositions were relaxed again in cells eight times as large, in r²SCAN at the lower cutoff and with no new search. Some bare vacancies then gave their electrons to the band, and fell by 0.4 to 1.5 eV (30% of r²SCAN's gap or more), so the small cell can hold forms that a film wouldn't. They were all three neutral ones whose filled level lay within 0.3 eV of the conduction edge, three of 13 from there to 0.7, and seven of nine at +1 within 0.6, but none of 13 deeper forms. With electrons kept at the defect, 39 levels moved by 0.05 eV (root mean square; 4% of that gap), and 81 formation energies by 0.06, but 20 others, in which more than five atoms move over 0.5 Å, by 0.18 (15%). At the same structures, 16 r²SCAN levels differed in VASP by 0.04 eV, and 40 formation energies by 0.07 (root mean squares; 3 and 5% of the gap). From each method's conduction edge, 29 levels lay on average 0.57 eV higher in r²SCAN than in the RPA with G₀W₀'s edge, and 0.40 higher in HSE06 (19 and 14% of G₀W₀'s gap). DD-PBE0's and HISS's differed from the RPA's by 2 and 5% of it (root mean squares), though their gaps are 17% wider. Those tests were made before starts that rearrange the film were added at −1. With about twice the starts, that form's energy then stayed within 0.05 eV at 11 of 16 sites, fell at two, by up to 0.7 eV (about half of r²SCAN's gap), and rose at three, by up to 0.5. In cells eight times as large, 20 forms with two electrons trapped beside one H were relaxed again too. Five of the nine whose filled level lay over r²SCAN's conduction edge or within 0.3 eV of it gave them to the band, but none of 11 deeper ones. With their electrons kept, their levels moved by 0.05 eV (root mean square; 3% of r²SCAN's gap). ", "lab_check": "We found no measured thermodynamic level or formation energy of this defect in an amorphous film, so those and their trends with composition are unchecked. In crystalline ZnO, r²SCAN makes H on an O site a shallow donor, as is observed. Five of hydrogen's harmonic wavenumbers in crystalline ZnO and In₂O₃ were 5.3% from measured ones in r²SCAN (root mean square, with the stretches' anharmonicity taken out), which just misses our bar of 5%. This defect's two were 8% low and 5% high. HSE06's gap of amorphous InGaZnO₄ is 21% under measured ones, and DD-PBE0's and HISS's are 8 to 9% over.", "cell": {"atoms": "Ga72 O108", "side_Å": 12.95, "film's_density_g/cm³": 5.26}, "site": "cell 1, site 80 (Ga3), an O that was chosen at random, apart from its cell's others", "that_O_in_the_perfect_film": {"its_metals_(and_how_many_O_each_has)": "Ga at 1.83 Å (4 O), Ga at 1.93 Å (5 O), Ga at 1.95 Å (5 O)", "Bader_charge_e": -1.32, "electron's_potential_energy_over_the_mean_at_O_eV": -0.22, "atoms_within_3.5_Å_xyz": "O 0.00 0.00 0.00; Ga 0.93 0.47 -1.50; Ga 0.38 -1.64 0.93; Ga -1.95 0.06 -0.12; O 2.33 -1.02 0.66; O -1.43 -2.20 0.58; O -1.95 -0.69 -1.82; O -2.20 0.06 1.73; O 0.09 -1.15 2.73; O 0.78 -0.89 -2.74; O -2.18 1.95 -0.58; O 0.09 1.99 -2.23; Ga -0.78 0.72 2.80; O 1.09 1.25 2.70; Ga 2.49 0.17 2.10; O 2.70 0.71 -1.73; Ga -0.81 -1.76 -2.73"}, "cell's_gap_eV": {"r²SCAN": 2.5, "HSE06": 3.66, "DD-PBE0": 4.97, "HISS": 4.72, "HSE06, relaxed": 3.69}, "calculated_static_permittivity_in_the_correction": 11.1, "charges": [{"charge": "+1", "starting_structures": "26", "hydrogen_is": "H on metal", "hydrogen": [{"nearest_O_Å": 2.458, "its_metals": "Ga at 1.59 Å (4 O)", "Bader_charge_e": -0.45}], "from_the_chosen_site_Å": 0.61, "film's_change": {"furthest_move": "O by 1.02 Å", "move_over_0.5_Å": "6 O and 2 Ga", "bonds_broken": "3 Ga–O", "bonds_made": "5 Ga–O"}, "atoms_within_3.5_Å_xyz": "H 0.00 0.00 0.00; Ga 0.53 -0.07 -1.50; Ga -2.25 -0.60 -0.16; O 1.84 -1.47 0.70; O -1.62 -0.69 -1.90; Ga 0.25 -2.45 1.11; O -1.30 -2.44 0.10; O -0.16 1.46 -2.35; O -2.49 1.36 -0.53; O 2.32 0.32 -1.74; O 0.74 0.71 2.75; Ga 2.15 -0.30 2.12; Ga -1.12 0.20 2.83; O -2.48 -0.58 1.69; O 0.72 -1.65 -2.55; O -0.27 -1.74 2.76; O -1.54 2.06 2.17; Ga -2.03 1.39 -2.38", "H's_wavenumbers_cm⁻¹": [1722, 858, 709], "formation_energy_eV": {"r²SCAN": 4.26, "HSE06": 4.4, "DD-PBE0": 5.04, "HISS": 5.17, "HSE06, relaxed": 4.43}, "of_which_the_images'_correction_in_r²SCAN_eV": 0.05, "to_add_for_a_free_energy_eV": {"note": "Those two gases can't be in equilibrium together. In H₂, water sets a far lower potential for O, which wasn't calculated."}}, {"charge": "0", "starting_structures": "11, of which 4 gave electrons to the conduction band", "hydrogen_is": "H on metal", "hydrogen": [{"nearest_O_Å": 2.786, "its_metals": "Ga at 1.56 Å (3 O)", "Bader_charge_e": -0.42}], "trapped_electrons": {"of_the_highest_filled_level": "Ga with 3 O has 33% (and gains 0.55 e)"}, "from_the_chosen_site_Å": 0.47, "film's_change": {"furthest_move": "O by 0.60 Å", "move_over_0.5_Å": "1 O", "bonds_broken": "1 Ga–O", "bonds_made": "1 Ga–O"}, "trapped_electrons'_Kohn–Sham_level_eV": {"r²SCAN": -0.31, "HSE06": -0.86, "DD-PBE0": -1.96, "HISS": -1.43, "HSE06, relaxed": -0.9}, "formation_energy_eV": {"r²SCAN": 5.29, "HSE06": 5.2, "DD-PBE0": 5.28, "HISS": 5.52, "HSE06, relaxed": 5.19}}, {"charge": "−1", "starting_structures": "60, of which 9 gave electrons to the conduction band, 6 trapped their charge elsewhere in the film and 5 went to another place or bonding", "hydrogen_is": "H on metal", "hydrogen": [{"nearest_O_Å": 2.262, "its_metals": "Ga at 1.59 Å (3 O), Ga at 1.93 Å (4 O)", "Bader_charge_e": -0.47}], "trapped_electrons": {"of_the_highest_filled_level": "Ga with 3 O has 19% (and gains 0.67 e), Ga with 3 O has 17% (and gains 0.63 e)", "closest_of_those_metals": "Ga–Ga at 2.46 Å, against 3.22 in the perfect film"}, "from_the_chosen_site_Å": 1.46, "film's_change": {"furthest_move": "O by 0.81 Å", "move_over_0.5_Å": "1 O and 2 Ga", "bonds_broken": "2 Ga–O", "bonds_made": "1 Ga–O"}, "atoms_within_3.5_Å_xyz": "H 0.00 0.00 0.00; Ga -0.56 -1.38 0.54; Ga 1.54 0.77 0.87; O 2.16 -0.26 -0.63; O -0.83 -0.54 2.20; O 0.18 1.87 1.71; Ga -2.14 0.99 -1.16; O 0.54 -2.62 -0.29; Ga -0.04 1.25 -2.41; O -2.24 -1.80 -0.12; Ga -1.65 1.38 1.94; O -2.77 0.68 0.59; O 2.13 -0.53 2.05; Ga 2.33 -2.05 -0.42; O 2.85 1.98 0.21", "H's_wavenumbers_cm⁻¹": [1817, 903, 847], "trapped_electrons'_Kohn–Sham_level_eV": {"r²SCAN": -1.59, "HSE06": -2.36, "DD-PBE0": -3.53, "HISS": -3.09, "HSE06, relaxed": -2.31}, "formation_energy_eV": {"r²SCAN": 5.15, "HSE06": 4.75, "DD-PBE0": 4.31, "HISS": 4.7, "HSE06, relaxed": 4.72}, "of_which_the_images'_correction_in_r²SCAN_eV": 0.11, "to_add_for_a_free_energy_eV": {"for its H, against 0.05 bar of H₂": {"100 °C": 0.34}, "note": "Those two gases can't be in equilibrium together. In H₂, water sets a far lower potential for O, which wasn't calculated."}}], "level_(+1/−1)_from_the_conduction_edge_eV": {"r²SCAN": 0.45, "HSE06": 0.17, "DD-PBE0": -0.37, "HISS": -0.24, "HSE06, relaxed": 0.15}, "stable_charge_at_the_conduction_edge,_before_any_hop": {"r²SCAN": "+1", "HSE06": "+1", "DD-PBE0": "−1", "HISS": "−1", "HSE06, relaxed": "+1"}, "those_methods_agree_on_it": false, "formation_energy_of_this_site's_vacancy_with_no_H,_before_any_settling_elsewhere,_by_charge_eV": {"+2": {"r²SCAN": 5.04, "HSE06": 5.42, "DD-PBE0": 6.65, "HISS": 6.69, "HSE06, relaxed": 5.46}, "0": {"r²SCAN": 4.51, "HSE06": 4.29, "DD-PBE0": 4.38, "HISS": 4.58, "HSE06, relaxed": 4.29}}, "energy_of_filling_it_from_H₂,_for_each_H,_with_electrons_at_the_conduction_edge_eV": {"from charge 0 to +1": {"r²SCAN": -0.25, "HSE06": 0.11, "DD-PBE0": 0.67, "HISS": 0.59, "HSE06, relaxed": 0.14}, "from charge +2 to +1": {"r²SCAN": -0.78, "HSE06": -1.02, "DD-PBE0": -1.6, "HISS": -1.52, "HSE06, relaxed": -1.03}}, "notes": ["At charge 0, in r²SCAN, the highest filled level lies over the conduction edge or within 0.6 eV of it, so in a larger cell the band may take its electrons.", "At charge −1, a start whose charge was trapped further off, and so doesn't count as this defect's, lay 0.3 eV lower in the search."], "note_on_the_runs": "A run of rough relaxations has up to four, with the time of all and the steps of the longest.", "run_times": ["rough r²SCAN relaxations of a search, in our DFT code, 21 runs (180 atoms): 58 to 625 s each on 8 vCPUs (AMD EPYC).", "relaxations with a learned potential, and not DFT, 2 runs (180 atoms): 7 to 8 s each on one shared H100.", "rough r²SCAN relaxations of a search, in our DFT code, 24 runs (180 atoms): 144 to 1,326 s each on 4 vCPUs (AMD EPYC, Intel Xeon).", "r²SCAN relaxation and single point, in our DFT code, 3 runs (180 atoms): 237 to 350 s each on 8 vCPUs (AMD EPYC, Intel Xeon).", "single points in HSE06, DD-PBE0, HISS, with the search for lower states, in our DFT code, 2 runs (180 atoms): 41 to 48 s each on one H200.", "HSE06 relaxation and single point, in our DFT code, 2 runs (180 atoms): 21 to 42 s each on one H200.", "r²SCAN force constants by finite differences, in our DFT code, 2 runs (180 atoms): 315 to 350 s each on 8 vCPUs (AMD EPYC, Intel Xeon).", "single points in HSE06, DD-PBE0, HISS, with the search for lower states, in our DFT code, 2 runs (180 atoms): 41 to 103 s each on one H100.", "HSE06 relaxation and single point, in our DFT code, 2 runs (180 atoms): 23 to 56 s each on one H100.", "the molecule O₂ in each method, in our DFT code (2 atoms): 46 s on one H200.", "the molecule H₂ in each method, in our DFT code (2 atoms): 47 s on one H200.", "r²SCAN force constants by finite differences, in our DFT code (180 atoms): 11 s on one H200.", "rough r²SCAN relaxations of a search, in our DFT code (180 atoms): 8 s on one H200.", "r²SCAN relaxation and single point, in our DFT code (180 atoms): 22 s on one H200.", "single points in r²SCAN, HSE06, DD-PBE0, HISS, with the search for lower states, in our DFT code (180 atoms): 126 s on one H200.", "single points in HSE06, with the search for lower states, in our DFT code (180 atoms): 99 s on one H200."]}